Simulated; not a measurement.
{"material": "amorphous Sc₀.₈La₀.₂O₁.₀₉N₀.₂₇ on GaN", "family": "amorphous insulators on GaN and silicon carbide", "design": {"channel": "GaN", "host": "Sc", "guest": "La", "share": 0.2, "nitrogen": 0.2}, "what": "one periodic stack of amorphous Sc₀.₈La₀.₂O₁.₀₉N₀.₂₇ and GaN(0001), with two interfaces", "formula": "Ga120La9Sc37H18N134O57", "method": "Quenched from the melt with the learned potential PET-MAD, and partly relaxed in r²SCAN with the channel's inner planes held. The barriers use this stack's line-up, HSE06 edges for the channel, and dielectric-dependent PBE0 edges for the vibrating glass. The channel is two mirrored halves, whose backs are capped with hydrogen and face each other across a gap.", "check_against_measurements": {"summary": "Barriers for holes were compared with 18 photoemission values from three groups, mostly of simple oxides on GaN. A change of insulator within one group's values was 0.63 eV off, against 1.03 eV for predicting no change, but among the metal oxides alone it was hardly better than predicting no change. Barriers for electrons failed the same check (1.6 eV off, no better than no change), and oxynitrides, the interface's own dipole and the other properties are unchecked.", "properties": {"barrier for holes": {"bar": "missed, with an error in a change of 0.63 eV, where 0.5 was allowed and predicting no change gives 1.03", "least_change_taken_as_resolved": "0.65 eV"}}, "failed": {"barrier for electrons": "an error in a change of 1.63 eV, against a bar of 0.50 and 1.60 for predicting no change"}}, "known_limit": "Against 12 measured cases on GaN and SiC, ten of this method's conduction edges were within about 0.8 eV, as often high as low. MgO's was about 3 eV too low, and that of an oxide of Al and Ti 1.5 eV too high. So a change in the barrier for electrons between insulators was no better than predicting none.", "caveats": ["By our own rule, a cell is partly crystallised if its cations' strongest Bragg peak is over half a perfect crystal's. Glassy ones have 0.15 to 0.4 of it, and some lie between.", "The hybrid's gaps of these glasses can miss those of real films by about 2 eV either way. Silica's is 9.9 eV against a measured 8.9 (Afanas'ev and Stesmans, 2000), and MgO's barriers on GaN are 2.3 eV for holes and 0.1 for electrons, against a measured 1.2 and 2.8 (Supardan and colleagues, 2019)."], "quench_ps": 13.8, "partly_crystallised": false, "strongest_bragg_peak_of_the_cations": 0.233, "barriers_ev": {"electrons": 1.468, "holes": -0.436}, "r2scan_gap_at_one_k_point_ev": 1.346, "largest_force_left_ev_angstrom": 0.433, "structure_from_learned_potential": {"lattice_angstrom": [[9.567, 5.524, 0.0], [-9.567, 5.524, 0.0], [0.0, 0.0, 46.635]], "sites_fractional": [["Ga", 0.0059, 0.506, 0.6043], ["Ga", 0.1721, 0.8363, 0.6021], ["Ga", 0.0015, 0.0063, 0.6017], ["Ga", 0.1707, 0.3387, 0.6014], ["Ga", 0.3331, 0.6665, 0.6047], ["Ga", 0.3367, 0.1697, 0.6008], ["Ga", 0.4963, 0.4988, 0.6016], ["Ga", 0.6704, 0.8359, 0.6028], ["Ga", 0.5021, 0.9998, 0.5995], ["Ga", 0.6681, 0.3335, 0.6021], ["Ga", 0.8339, 0.6663, 0.5935], ["Ga", 0.8328, 0.1673, 0.5977], ["N", 0.169, 0.6693, 0.5883], ["N", 0.3349, 0.0015, 0.5871], ["N", 0.1694, 0.17, 0.588], ["N", 0.3343, 0.5039, 0.5875], ["N", 0.5015, 0.8311, 0.5883], ["N", 0.5048, 0.3368, 0.5875], ["N", 0.6659, 0.6661, 0.5882], ["N", 0.8336, 0.9987, 0.5867], ["N", 0.666, 0.1692, 0.5865], ["N", 0.8363, 0.4998, 0.5883], ["N", 0.0023, 0.8366, 0.5891], ["N", 0.0026, 0.3394, 0.5881], ["Ga", 0.1676, 0.6667, 0.5467], ["Ga", 0.3336, 0.0003, 0.5456], ["Ga", 0.1675, 0.1678, 0.546], ["Ga", 0.3332, 0.5011, 0.5461], ["Ga", 0.4994, 0.8319, 0.5464], ["Ga", 0.5007, 0.3338, 0.546], ["Ga", 0.6641, 0.6666, 0.5453], ["Ga", 0.8329, 0.9989, 0.5454], ["Ga", 0.6659, 0.1669, 0.5451], ["Ga", 0.8341, 0.4974, 0.5454], ["Ga", 0.0029, 0.836, 0.5455], ["Ga", 0.0014, 0.3352, 0.5461], ["N", 0.0, 0.5, 0.5322], ["N", 0.1667, 0.8333, 0.5322], ["N", 0.0, 0.0, 0.5322], ["N", 0.1667, 0.3333, 0.5322], ["N", 0.3333, 0.6667, 0.5322], ["N", 0.3333, 0.1667, 0.5322], ["N", 0.5, 0.5, 0.5322], ["N", 0.6667, 0.8333, 0.5322], ["N", 0.5, 0.0, 0.5322], ["N", 0.6667, 0.3333, 0.5322], ["N", 0.8333, 0.6667, 0.5322], ["N", 0.8333, 0.1667, 0.5322], ["Ga", 0.0, 0.5, 0.4903], ["Ga", 0.1667, 0.8333, 0.4903], ["Ga", 0.0, 0.0, 0.4903], ["Ga", 0.1667, 0.3333, 0.4903], ["Ga", 0.3333, 0.6667, 0.4903], ["Ga", 0.3333, 0.1667, 0.4903], ["Ga", 0.5, 0.5, 0.4903], ["Ga", 0.6667, 0.8333, 0.4903], ["Ga", 0.5, 0.0, 0.4903], ["Ga", 0.6667, 0.3333, 0.4903], ["Ga", 0.8333, 0.6667, 0.4903], ["Ga", 0.8333, 0.1667, 0.4903], ["N", 0.1667, 0.6667, 0.4765], ["N", 0.3333, 1.0, 0.4765], ["N", 0.1667, 0.1667, 0.4765], ["N", 0.3333, 0.5, 0.4765], ["N", 0.5, 0.8333, 0.4765], ["N", 0.5, 0.3333, 0.4765], ["N", 0.6667, 0.6667, 0.4765], ["N", 0.8333, 1.0, 0.4765], ["N", 0.6667, 0.1667, 0.4765], ["N", 0.8333, 0.5, 0.4765], ["N", 0.0, 0.8333, 0.4765], ["N", 1.0, 0.3333, 0.4765], ["Ga", 0.1667, 0.6667, 0.4346], ["Ga", 0.3333, 1.0, 0.4346], ["Ga", 0.1667, 0.1667, 0.4346], ["Ga", 0.3333, 0.5, 0.4346], ["Ga", 0.5, 0.8333, 0.4346], ["Ga", 0.5, 0.3333, 0.4346], ["Ga", 0.6667, 0.6667, 0.4346], ["Ga", 0.8333, 1.0, 0.4346], ["Ga", 0.6667, 0.1667, 0.4346], ["Ga", 0.8333, 0.5, 0.4346], ["Ga", 0.0, 0.8333, 0.4346], ["Ga", 1.0, 0.3333, 0.4346], ["N", 0.0, 0.5, 0.4208], ["N", 0.1667, 0.8333, 0.4208], ["N", 0.0, 0.0, 0.4208], ["N", 0.1667, 0.3333, 0.4208], ["N", 0.3333, 0.6667, 0.4208], ["N", 0.3333, 0.1667, 0.4208], ["N", 0.5, 0.5, 0.4208], ["N", 0.6667, 0.8333, 0.4208], ["N", 0.5, 0.0, 0.4208], ["N", 0.6667, 0.3333, 0.4208], ["N", 0.8333, 0.6667, 0.4208], ["N", 0.8333, 0.1667, 0.4208], ["Ga", 0.0, 0.5, 0.3789], ["Ga", 0.1667, 0.8333, 0.3789], ["Ga", 0.0, 0.0, 0.3789], ["Ga", 0.1667, 0.3333, 0.3789], ["Ga", 0.3333, 0.6667, 0.3789], ["Ga", 0.3333, 0.1667, 0.3789], ["Ga", 0.5, 0.5, 0.3789], ["Ga", 0.6667, 0.8333, 0.3789], ["Ga", 0.5, 0.0, 0.3789], ["Ga", 0.6667, 0.3333, 0.3789], ["Ga", 0.8333, 0.6667, 0.3789], ["Ga", 0.8333, 0.1667, 0.3789], ["N", 0.1667, 0.6667, 0.3652], ["N", 0.3333, 1.0, 0.3652], ["N", 0.1667, 0.1667, 0.3652], ["N", 0.3333, 0.5, 0.3652], ["N", 0.5, 0.8333, 0.3652], ["N", 0.5, 0.3333, 0.3652], ["N", 0.6667, 0.6667, 0.3652], ["N", 0.8333, 1.0, 0.3652], ["N", 0.6667, 0.1667, 0.3652], ["N", 0.8333, 0.5, 0.3652], ["N", 0.0, 0.8333, 0.3652], ["N", 1.0, 0.3333, 0.3652], ["H", 0.3333, 1.0, 0.3433], ["H", 0.1667, 0.1667, 0.3433], ["H", 0.3333, 0.5, 0.3433], ["H", 0.5, 0.8333, 0.3433], ["H", 0.6667, 0.6667, 0.3433], ["H", 0.6667, 0.1667, 0.3433], ["H", 0.8333, 0.5, 0.3433], ["H", 0.0, 0.8333, 0.3433], ["H", 1.0, 0.3333, 0.3433], ["Ga", 0.9981, 0.5032, 0.0009], ["Ga", 0.1598, 0.8296, 0.9982], ["Ga", 0.9938, 0.9964, 0.9976], ["Ga", 0.1637, 0.3273, 0.9992], ["Ga", 0.3238, 0.6589, 0.0], ["Ga", 0.3279, 0.1605, 0.9957], ["Ga", 0.4948, 0.4971, 0.9984], ["Ga", 0.659, 0.8275, 0.0015], ["Ga", 0.489, 0.9945, 0.9978], ["Ga", 0.6624, 0.3331, 0.0068], ["Ga", 0.8262, 0.6654, 0.9999], ["Ga", 0.8292, 0.1601, 0.0098], ["N", 0.1626, 0.6663, 0.0143], ["N", 0.3269, 0.9965, 0.0127], ["N", 0.1635, 0.1617, 0.0131], ["N", 0.3281, 0.4947, 0.0134], ["N", 0.4916, 0.8309, 0.0135], ["N", 0.4935, 0.3288, 0.013], ["N", 0.6595, 0.661, 0.0145], ["N", 0.8272, 0.9933, 0.0151], ["N", 0.6605, 0.1627, 0.0126], ["N", 0.8291, 0.499, 0.0141], ["N", 0.9946, 0.83, 0.0133], ["N", 0.9959, 0.3316, 0.0137], ["Ga", 0.1675, 0.6685, 0.0558], ["Ga", 0.3316, 0.9996, 0.0547], ["Ga", 0.1666, 0.1655, 0.0547], ["Ga", 0.3332, 0.4997, 0.0553], ["Ga", 0.4984, 0.8329, 0.0554], ["Ga", 0.496, 0.3326, 0.0558], ["Ga", 0.6657, 0.6652, 0.0558], ["Ga", 0.8336, 0.996, 0.0571], ["Ga", 0.6633, 0.1646, 0.0573], ["Ga", 0.8346, 0.5021, 0.0566], ["Ga", 0.0003, 0.8334, 0.0551], ["Ga", 0.003, 0.3359, 0.0566], ["N", 0.0, 0.5, 0.0694], ["N", 0.1667, 0.8333, 0.0694], ["N", 0.0, 0.0, 0.0694], ["N", 0.1667, 0.3333, 0.0694], ["N", 0.3333, 0.6667, 0.0694], ["N", 0.3333, 0.1667, 0.0694], ["N", 0.5, 0.5, 0.0694], ["N", 0.6667, 0.8333, 0.0694], ["N", 0.5, 0.0, 0.0694], ["N", 0.6667, 0.3333, 0.0694], ["N", 0.8333, 0.6667, 0.0694], ["N", 0.8333, 0.1667, 0.0694], ["Ga", 0.0, 0.5, 0.1114], ["Ga", 0.1667, 0.8333, 0.1114], ["Ga", 0.0, 0.0, 0.1114], ["Ga", 0.1667, 0.3333, 0.1114], ["Ga", 0.3333, 0.6667, 0.1114], ["Ga", 0.3333, 0.1667, 0.1114], ["Ga", 0.5, 0.5, 0.1114], ["Ga", 0.6667, 0.8333, 0.1114], ["Ga", 0.5, 0.0, 0.1114], ["Ga", 0.6667, 0.3333, 0.1114], ["Ga", 0.8333, 0.6667, 0.1114], ["Ga", 0.8333, 0.1667, 0.1114], ["N", 0.1667, 0.6667, 0.1251], ["N", 0.3333, 1.0, 0.1251], ["N", 0.1667, 0.1667, 0.1251], ["N", 0.3333, 0.5, 0.1251], ["N", 0.5, 0.8333, 0.1251], ["N", 0.5, 0.3333, 0.1251], ["N", 0.6667, 0.6667, 0.1251], ["N", 0.8333, 1.0, 0.1251], ["N", 0.6667, 0.1667, 0.1251], ["N", 0.8333, 0.5, 0.1251], ["N", 0.0, 0.8333, 0.1251], ["N", 1.0, 0.3333, 0.1251], ["Ga", 0.1667, 0.6667, 0.1671], ["Ga", 0.3333, 1.0, 0.1671], ["Ga", 0.1667, 0.1667, 0.1671], ["Ga", 0.3333, 0.5, 0.1671], ["Ga", 0.5, 0.8333, 0.1671], ["Ga", 0.5, 0.3333, 0.1671], ["Ga", 0.6667, 0.6667, 0.1671], ["Ga", 0.8333, 1.0, 0.1671], ["Ga", 0.6667, 0.1667, 0.1671], ["Ga", 0.8333, 0.5, 0.1671], ["Ga", 0.0, 0.8333, 0.1671], ["Ga", 1.0, 0.3333, 0.1671], ["N", 0.0, 0.5, 0.1808], ["N", 0.1667, 0.8333, 0.1808], ["N", 0.0, 0.0, 0.1808], ["N", 0.1667, 0.3333, 0.1808], ["N", 0.3333, 0.6667, 0.1808], ["N", 0.3333, 0.1667, 0.1808], ["N", 0.5, 0.5, 0.1808], ["N", 0.6667, 0.8333, 0.1808], ["N", 0.5, 0.0, 0.1808], ["N", 0.6667, 0.3333, 0.1808], ["N", 0.8333, 0.6667, 0.1808], ["N", 0.8333, 0.1667, 0.1808], ["Ga", 0.0, 0.5, 0.2228], ["Ga", 0.1667, 0.8333, 0.2228], ["Ga", 0.0, 0.0, 0.2228], ["Ga", 0.1667, 0.3333, 0.2228], ["Ga", 0.3333, 0.6667, 0.2228], ["Ga", 0.3333, 0.1667, 0.2228], ["Ga", 0.5, 0.5, 0.2228], ["Ga", 0.6667, 0.8333, 0.2228], ["Ga", 0.5, 0.0, 0.2228], ["Ga", 0.6667, 0.3333, 0.2228], ["Ga", 0.8333, 0.6667, 0.2228], ["Ga", 0.8333, 0.1667, 0.2228], ["N", 0.1667, 0.6667, 0.2365], ["N", 0.3333, 1.0, 0.2365], ["N", 0.1667, 0.1667, 0.2365], ["N", 0.3333, 0.5, 0.2365], ["N", 0.5, 0.8333, 0.2365], ["N", 0.5, 0.3333, 0.2365], ["N", 0.6667, 0.6667, 0.2365], ["N", 0.8333, 1.0, 0.2365], ["N", 0.6667, 0.1667, 0.2365], ["N", 0.8333, 0.5, 0.2365], ["N", 0.0, 0.8333, 0.2365], ["N", 1.0, 0.3333, 0.2365], ["H", 0.3333, 1.0, 0.2584], ["H", 0.1667, 0.1667, 0.2584], ["H", 0.3333, 0.5, 0.2584], ["H", 0.5, 0.8333, 0.2584], ["H", 0.6667, 0.6667, 0.2584], ["H", 0.6667, 0.1667, 0.2584], ["H", 0.8333, 0.5, 0.2584], ["H", 0.0, 0.8333, 0.2584], ["H", 1.0, 0.3333, 0.2584], ["Sc", 0.412, 0.7659, 0.8798], ["Sc", 0.8451, 0.1317, 0.7162], ["O", 0.6346, 0.8106, 0.963], ["Sc", 0.5147, 0.8207, 0.6638], ["N", 0.5119, 0.1675, 0.6906], ["N", 0.1918, 0.2559, 0.9014], ["O", 0.4828, 0.6625, 0.6926], ["N", 0.0765, 0.3601, 0.8364], ["Sc", 0.1694, 0.2567, 0.7177], ["Sc", 0.6496, 0.1049, 0.7801], ["O", 0.8996, 0.5069, 0.7401], ["O", 0.3733, 0.7188, 0.8276], ["O", 0.2057, 0.4431, 0.7058], ["O", 0.4665, 0.4711, 0.6402], ["O", 0.3579, 0.3214, 0.6932], ["O", 0.7591, 0.3004, 0.7931], ["Sc", 0.7647, 0.6745, 0.8249], ["O", 0.8249, 0.1614, 0.6366], ["O", 0.9876, 0.0934, 0.6962], ["N", 0.5362, 0.7341, 0.9092], ["La", 0.9043, 0.2875, 0.9421], ["O", 0.8342, 0.1447, 0.9], ["O", 0.9197, 0.8581, 0.7975], ["Sc", 0.5168, 0.302, 0.9312], ["Sc", 0.472, 0.8154, 0.9426], ["O", 0.7568, 0.0175, 0.8027], ["O", 0.9947, 0.7396, 0.6872], ["O", 0.5872, 0.4885, 0.9083], ["O", 0.6941, 0.023, 0.7452], ["N", 0.9841, 0.0696, 0.8604], ["Sc", 0.7162, 0.4118, 0.7628], ["O", 0.66, 0.0011, 0.6899], ["Sc", 0.6507, 0.1699, 0.8896], ["O", 0.3639, 0.1714, 0.6396], ["Sc", 0.0755, 0.8394, 0.8155], ["La", 0.8648, 0.844, 0.6736], ["O", 0.6417, 0.522, 0.8519], ["N", 0.3127, 0.7985, 0.9115], ["O", 0.4856, 0.9643, 0.8013], ["N", 0.5674, 0.4474, 0.7432], ["O", 0.8083, 0.7791, 0.7251], ["La", 0.0364, 0.7449, 0.7359], ["O", 0.4287, 0.4755, 0.8068], ["O", 0.8122, 0.6664, 0.9606], ["N", 0.9747, 0.9926, 0.9582], ["O", 0.3723, 0.5525, 0.871], ["Sc", 0.036, 0.2726, 0.8802], ["N", 0.8209, 0.7827, 0.8996], ["La", 0.906, 0.4396, 0.829], ["O", 0.3918, 0.8536, 0.7458], ["Sc", 0.5844, 0.8993, 0.8288], ["O", 0.498, 0.4916, 0.959], ["O", 0.1625, 0.3419, 0.6415], ["O", 0.6799, 0.3345, 0.6423], ["Sc", 0.3193, 0.9816, 0.9294], ["Sc", 0.3224, 0.767, 0.7856], ["O", 0.0799, 0.4414, 0.911], ["O", 0.4475, 0.143, 0.9007], ["Sc", 0.1943, 0.1138, 0.8728], ["Sc", 0.1529, 0.1454, 0.9398], ["Sc", 0.0061, 0.8019, 0.8799], ["O", 0.9943, 0.5031, 0.9622], ["O", 0.3059, 0.6467, 0.9602], ["Sc", 0.1267, 0.6415, 0.9317], ["Sc", 0.3528, 0.68, 0.7249], ["O", 0.1448, 0.3132, 0.9601], ["N", 0.3282, 0.6609, 0.6452], ["N", 0.25, 0.5629, 0.7637], ["O", 0.682, 0.5436, 0.681], ["O", 0.9778, 0.6434, 0.9052], ["O", 0.6772, 0.8218, 0.6421], ["O", 0.2769, 0.2238, 0.8361], ["O", 0.5604, 0.1838, 0.7506], ["Sc", 0.3292, 0.4901, 0.6665], ["O", 0.0102, 0.5425, 0.6434], ["Sc", 0.588, 0.63, 0.8782], ["Sc", 0.2944, 0.5052, 0.8321], ["O", 0.2821, 0.26, 0.7509], ["Sc", 0.363, 0.0157, 0.6617], ["La", 0.3102, 0.4743, 0.9241], ["O", 0.3694, 0.8613, 0.6884], ["Sc", 0.0754, 0.459, 0.7384], ["N", 0.736, 0.3344, 0.8622], ["La", 0.8556, 0.4884, 0.6813], ["Sc", 0.9906, 0.1917, 0.6577], ["Sc", 0.3976, 0.476, 0.7658], ["La", 0.5105, 0.3275, 0.8281], ["O", 0.7265, 0.527, 0.7969], ["O", 0.0036, 0.2512, 0.743], ["O", 0.5152, 0.0015, 0.6396], ["Sc", 0.9714, 0.8286, 0.9396], ["O", 0.1605, 0.9327, 0.851], ["Sc", 0.6571, 0.6733, 0.9382], ["N", 0.7125, 0.3195, 0.9242], ["O", 0.1441, 0.8164, 0.9579], ["Sc", 0.7697, 0.4825, 0.8956], ["Sc", 0.5066, 0.3392, 0.6634], ["La", 0.7368, 0.8496, 0.7659], ["Sc", 0.5189, 0.0144, 0.719], ["O", 0.5873, 0.9651, 0.8679], ["O", 0.6754, 0.7854, 0.8447], ["Sc", 0.181, 0.6991, 0.6663], ["O", 0.1459, 0.7736, 0.7838], ["N", 0.338, 0.1601, 0.9555], ["Sc", 0.6125, 0.6039, 0.7151], ["O", 0.1329, 0.965, 0.9099], ["O", 0.1934, 0.8552, 0.6414], ["O", 0.4832, 0.9915, 0.9582], ["O", 0.1424, 0.6352, 0.7114], ["O", 0.5278, 0.6755, 0.7491], ["La", 0.0272, 0.1493, 0.815], ["Sc", 0.68, 0.1613, 0.6632], ["Sc", 0.798, 0.9484, 0.8818], ["O", 0.9922, 0.0216, 0.6407], ["O", 0.8679, 0.2763, 0.6882], ["O", 0.9387, 0.6816, 0.8407], ["Sc", 0.4451, 0.2573, 0.728]]}, "structure_after_r2scan": {"lattice_angstrom": [[9.567, 5.524, 0.0], [-9.567, 5.524, 0.0], [0.0, 0.0, 46.635]], "sites_fractional": [["Ga", 0.007, 0.5069, 0.6044], ["Ga", 0.1741, 0.838, 0.6017], ["Ga", 0.0043, 0.0096, 0.6028], ["Ga", 0.1724, 0.3384, 0.6002], ["Ga", 0.3353, 0.6666, 0.6041], ["Ga", 0.3392, 0.1712, 0.6013], ["Ga", 0.4985, 0.4992, 0.6015], ["Ga", 0.6727, 0.8365, 0.6031], ["Ga", 0.5056, 0.0011, 0.6], ["Ga", 0.6713, 0.3346, 0.6028], ["Ga", 0.8359, 0.6676, 0.594], ["Ga", 0.8376, 0.1698, 0.6002], ["N", 0.1701, 0.6701, 0.5881], ["N", 0.3388, 0.0037, 0.5873], ["N", 0.172, 0.1697, 0.5876], ["N", 0.3371, 0.5042, 0.587], ["N", 0.5045, 0.833, 0.5883], ["N", 0.5075, 0.3371, 0.5877], ["N", 0.668, 0.6673, 0.588], ["N", 0.8361, 0.0016, 0.5875], ["N", 0.6708, 0.1705, 0.5874], ["N", 0.8379, 0.5009, 0.5883], ["N", 0.0038, 0.8386, 0.5891], ["N", 0.0042, 0.3404, 0.5881], ["Ga", 0.1675, 0.6666, 0.5467], ["Ga", 0.3344, 0.0008, 0.5459], ["Ga", 0.1677, 0.1674, 0.5461], ["Ga", 0.3335, 0.5011, 0.5459], ["Ga", 0.4999, 0.8324, 0.5466], ["Ga", 0.5011, 0.3337, 0.5463], ["Ga", 0.6644, 0.6668, 0.5455], ["Ga", 0.8332, 0.9999, 0.5461], ["Ga", 0.6669, 0.1671, 0.5459], ["Ga", 0.834, 0.4975, 0.5457], ["Ga", 0.0029, 0.8365, 0.5457], ["Ga", 0.0008, 0.3349, 0.5463], ["N", 0.0, 0.5, 0.5322], ["N", 0.1667, 0.8333, 0.5322], ["N", 0.0, 0.0, 0.5322], ["N", 0.1667, 0.3333, 0.5322], ["N", 0.3333, 0.6667, 0.5322], ["N", 0.3333, 0.1667, 0.5322], ["N", 0.5, 0.5, 0.5322], ["N", 0.6667, 0.8333, 0.5322], ["N", 0.5, 0.0, 0.5322], ["N", 0.6667, 0.3333, 0.5322], ["N", 0.8333, 0.6667, 0.5322], ["N", 0.8333, 0.1667, 0.5322], ["Ga", 0.0, 0.5, 0.4903], ["Ga", 0.1667, 0.8333, 0.4903], ["Ga", 0.0, 0.0, 0.4903], ["Ga", 0.1667, 0.3333, 0.4903], ["Ga", 0.3333, 0.6667, 0.4903], ["Ga", 0.3333, 0.1667, 0.4903], ["Ga", 0.5, 0.5, 0.4903], ["Ga", 0.6667, 0.8333, 0.4903], ["Ga", 0.5, 0.0, 0.4903], ["Ga", 0.6667, 0.3333, 0.4903], ["Ga", 0.8333, 0.6667, 0.4903], ["Ga", 0.8333, 0.1667, 0.4903], ["N", 0.1667, 0.6667, 0.4765], ["N", 0.3333, 1.0, 0.4765], ["N", 0.1667, 0.1667, 0.4765], ["N", 0.3333, 0.5, 0.4765], ["N", 0.5, 0.8333, 0.4765], ["N", 0.5, 0.3333, 0.4765], ["N", 0.6667, 0.6667, 0.4765], ["N", 0.8333, 1.0, 0.4765], ["N", 0.6667, 0.1667, 0.4765], ["N", 0.8333, 0.5, 0.4765], ["N", 0.0, 0.8333, 0.4765], ["N", 1.0, 0.3333, 0.4765], ["Ga", 0.1667, 0.6667, 0.4346], ["Ga", 0.3333, 1.0, 0.4346], ["Ga", 0.1667, 0.1667, 0.4346], ["Ga", 0.3333, 0.5, 0.4346], ["Ga", 0.5, 0.8333, 0.4346], ["Ga", 0.5, 0.3333, 0.4346], ["Ga", 0.6667, 0.6667, 0.4346], ["Ga", 0.8333, 1.0, 0.4346], ["Ga", 0.6667, 0.1667, 0.4346], ["Ga", 0.8333, 0.5, 0.4346], ["Ga", 0.0, 0.8333, 0.4346], ["Ga", 1.0, 0.3333, 0.4346], ["N", 0.0, 0.5, 0.4208], ["N", 0.1667, 0.8333, 0.4208], ["N", 0.0, 0.0, 0.4208], ["N", 0.1667, 0.3333, 0.4208], ["N", 0.3333, 0.6667, 0.4208], ["N", 0.3333, 0.1667, 0.4208], ["N", 0.5, 0.5, 0.4208], ["N", 0.6667, 0.8333, 0.4208], ["N", 0.5, 0.0, 0.4208], ["N", 0.6667, 0.3333, 0.4208], ["N", 0.8333, 0.6667, 0.4208], ["N", 0.8333, 0.1667, 0.4208], ["Ga", 0.0, 0.5, 0.3789], ["Ga", 0.1667, 0.8333, 0.3789], ["Ga", 0.0, 0.0, 0.3789], ["Ga", 0.1667, 0.3333, 0.3789], ["Ga", 0.3333, 0.6667, 0.3789], ["Ga", 0.3333, 0.1667, 0.3789], ["Ga", 0.5, 0.5, 0.3789], ["Ga", 0.6667, 0.8333, 0.3789], ["Ga", 0.5, 0.0, 0.3789], ["Ga", 0.6667, 0.3333, 0.3789], ["Ga", 0.8333, 0.6667, 0.3789], ["Ga", 0.8333, 0.1667, 0.3789], ["N", 0.1667, 0.6667, 0.3652], ["N", 0.3333, 1.0, 0.3652], ["N", 0.1667, 0.1667, 0.3652], ["N", 0.3333, 0.5, 0.3652], ["N", 0.5, 0.8333, 0.3652], ["N", 0.5, 0.3333, 0.3652], ["N", 0.6667, 0.6667, 0.3652], ["N", 0.8333, 1.0, 0.3652], ["N", 0.6667, 0.1667, 0.3652], ["N", 0.8333, 0.5, 0.3652], ["N", 0.0, 0.8333, 0.3652], ["N", 1.0, 0.3333, 0.3652], ["H", 0.3333, 1.0, 0.3433], ["H", 0.1667, 0.1667, 0.3433], ["H", 0.3333, 0.5, 0.3433], ["H", 0.5, 0.8333, 0.3433], ["H", 0.6667, 0.6667, 0.3433], ["H", 0.6667, 0.1667, 0.3433], ["H", 0.8333, 0.5, 0.3433], ["H", 0.0, 0.8333, 0.3433], ["H", 1.0, 0.3333, 0.3433], ["Ga", 0.0003, 0.506, 0.0005], ["Ga", 0.1621, 0.8308, 0.9982], ["Ga", 0.9957, 0.9964, 0.9977], ["Ga", 0.1647, 0.3281, 0.9991], ["Ga", 0.3263, 0.6607, 0.9995], ["Ga", 0.3299, 0.1624, 0.996], ["Ga", 0.4965, 0.4985, 0.9979], ["Ga", 0.66, 0.8284, 0.0012], ["Ga", 0.4903, 0.9949, 0.9981], ["Ga", 0.664, 0.3348, 0.0058], ["Ga", 0.8276, 0.6667, 0.9998], ["Ga", 0.8314, 0.1615, 0.0096], ["N", 0.1653, 0.6678, 0.0142], ["N", 0.3287, 0.9977, 0.013], ["N", 0.1647, 0.1633, 0.0134], ["N", 0.3297, 0.496, 0.0133], ["N", 0.4931, 0.8316, 0.0137], ["N", 0.4959, 0.3309, 0.0132], ["N", 0.6608, 0.6622, 0.0145], ["N", 0.8282, 0.9942, 0.015], ["N", 0.6621, 0.164, 0.0129], ["N", 0.8307, 0.5002, 0.0142], ["N", 0.9967, 0.8298, 0.0136], ["N", 0.9973, 0.3335, 0.0137], ["Ga", 0.1679, 0.6688, 0.0555], ["Ga", 0.3315, 0.9996, 0.0545], ["Ga", 0.1668, 0.1658, 0.0546], ["Ga", 0.3334, 0.4999, 0.0549], ["Ga", 0.4983, 0.8327, 0.0552], ["Ga", 0.4964, 0.333, 0.0555], ["Ga", 0.6656, 0.6652, 0.0555], ["Ga", 0.8335, 0.996, 0.0567], ["Ga", 0.6633, 0.1649, 0.0569], ["Ga", 0.8345, 0.5022, 0.0562], ["Ga", 0.0005, 0.8333, 0.0549], ["Ga", 0.0032, 0.3362, 0.0563], ["N", 0.0, 0.5, 0.0694], ["N", 0.1667, 0.8333, 0.0694], ["N", 0.0, 0.0, 0.0694], ["N", 0.1667, 0.3333, 0.0694], ["N", 0.3333, 0.6667, 0.0694], ["N", 0.3333, 0.1667, 0.0694], ["N", 0.5, 0.5, 0.0694], ["N", 0.6667, 0.8333, 0.0694], ["N", 0.5, 0.0, 0.0694], ["N", 0.6667, 0.3333, 0.0694], ["N", 0.8333, 0.6667, 0.0694], ["N", 0.8333, 0.1667, 0.0694], ["Ga", 0.0, 0.5, 0.1114], ["Ga", 0.1667, 0.8333, 0.1114], ["Ga", 0.0, 0.0, 0.1114], ["Ga", 0.1667, 0.3333, 0.1114], ["Ga", 0.3333, 0.6667, 0.1114], ["Ga", 0.3333, 0.1667, 0.1114], ["Ga", 0.5, 0.5, 0.1114], ["Ga", 0.6667, 0.8333, 0.1114], ["Ga", 0.5, 0.0, 0.1114], ["Ga", 0.6667, 0.3333, 0.1114], ["Ga", 0.8333, 0.6667, 0.1114], ["Ga", 0.8333, 0.1667, 0.1114], ["N", 0.1667, 0.6667, 0.1251], ["N", 0.3333, 1.0, 0.1251], ["N", 0.1667, 0.1667, 0.1251], ["N", 0.3333, 0.5, 0.1251], ["N", 0.5, 0.8333, 0.1251], ["N", 0.5, 0.3333, 0.1251], ["N", 0.6667, 0.6667, 0.1251], ["N", 0.8333, 1.0, 0.1251], ["N", 0.6667, 0.1667, 0.1251], ["N", 0.8333, 0.5, 0.1251], ["N", 0.0, 0.8333, 0.1251], ["N", 1.0, 0.3333, 0.1251], ["Ga", 0.1667, 0.6667, 0.1671], ["Ga", 0.3333, 1.0, 0.1671], ["Ga", 0.1667, 0.1667, 0.1671], ["Ga", 0.3333, 0.5, 0.1671], ["Ga", 0.5, 0.8333, 0.1671], ["Ga", 0.5, 0.3333, 0.1671], ["Ga", 0.6667, 0.6667, 0.1671], ["Ga", 0.8333, 1.0, 0.1671], ["Ga", 0.6667, 0.1667, 0.1671], ["Ga", 0.8333, 0.5, 0.1671], ["Ga", 0.0, 0.8333, 0.1671], ["Ga", 1.0, 0.3333, 0.1671], ["N", 0.0, 0.5, 0.1808], ["N", 0.1667, 0.8333, 0.1808], ["N", 0.0, 0.0, 0.1808], ["N", 0.1667, 0.3333, 0.1808], ["N", 0.3333, 0.6667, 0.1808], ["N", 0.3333, 0.1667, 0.1808], ["N", 0.5, 0.5, 0.1808], ["N", 0.6667, 0.8333, 0.1808], ["N", 0.5, 0.0, 0.1808], ["N", 0.6667, 0.3333, 0.1808], ["N", 0.8333, 0.6667, 0.1808], ["N", 0.8333, 0.1667, 0.1808], ["Ga", 0.0, 0.5, 0.2228], ["Ga", 0.1667, 0.8333, 0.2228], ["Ga", 0.0, 0.0, 0.2228], ["Ga", 0.1667, 0.3333, 0.2228], ["Ga", 0.3333, 0.6667, 0.2228], ["Ga", 0.3333, 0.1667, 0.2228], ["Ga", 0.5, 0.5, 0.2228], ["Ga", 0.6667, 0.8333, 0.2228], ["Ga", 0.5, 0.0, 0.2228], ["Ga", 0.6667, 0.3333, 0.2228], ["Ga", 0.8333, 0.6667, 0.2228], ["Ga", 0.8333, 0.1667, 0.2228], ["N", 0.1667, 0.6667, 0.2365], ["N", 0.3333, 1.0, 0.2365], ["N", 0.1667, 0.1667, 0.2365], ["N", 0.3333, 0.5, 0.2365], ["N", 0.5, 0.8333, 0.2365], ["N", 0.5, 0.3333, 0.2365], ["N", 0.6667, 0.6667, 0.2365], ["N", 0.8333, 1.0, 0.2365], ["N", 0.6667, 0.1667, 0.2365], ["N", 0.8333, 0.5, 0.2365], ["N", 0.0, 0.8333, 0.2365], ["N", 1.0, 0.3333, 0.2365], ["H", 0.3333, 1.0, 0.2584], ["H", 0.1667, 0.1667, 0.2584], ["H", 0.3333, 0.5, 0.2584], ["H", 0.5, 0.8333, 0.2584], ["H", 0.6667, 0.6667, 0.2584], ["H", 0.6667, 0.1667, 0.2584], ["H", 0.8333, 0.5, 0.2584], ["H", 0.0, 0.8333, 0.2584], ["H", 1.0, 0.3333, 0.2584], ["Sc", 0.4134, 0.7694, 0.879], ["Sc", 0.8352, 0.1087, 0.7166], ["O", 0.6358, 0.8128, 0.9631], ["Sc", 0.5179, 0.821, 0.6635], ["N", 0.5137, 0.1677, 0.6904], ["N", 0.1988, 0.257, 0.9022], ["O", 0.4715, 0.6551, 0.692], ["N", 0.0773, 0.3521, 0.8389], ["Sc", 0.1581, 0.2316, 0.7199], ["Sc", 0.646, 0.1057, 0.7798], ["O", 0.923, 0.515, 0.74], ["O", 0.3753, 0.7054, 0.8277], ["O", 0.1614, 0.3818, 0.6971], ["O", 0.4743, 0.4748, 0.64], ["O", 0.3931, 0.3546, 0.6949], ["O", 0.7373, 0.3102, 0.7945], ["Sc", 0.7913, 0.7033, 0.8272], ["O", 0.8435, 0.1782, 0.6393], ["O", 0.9876, 0.0788, 0.6971], ["N", 0.5555, 0.7583, 0.9073], ["La", 0.9022, 0.2967, 0.9412], ["O", 0.8246, 0.1454, 0.9012], ["O", 0.9431, 0.8778, 0.8001], ["Sc", 0.5181, 0.3144, 0.9309], ["Sc", 0.4772, 0.8208, 0.9417], ["O", 0.7572, 0.0204, 0.8028], ["O", 0.0138, 0.7458, 0.6902], ["O", 0.5878, 0.4972, 0.908], ["O", 0.6828, 0.0108, 0.746], ["N", 0.9635, 0.052, 0.8634], ["Sc", 0.7467, 0.4513, 0.7644], ["O", 0.6549, 0.9969, 0.6902], ["Sc", 0.6529, 0.1788, 0.889], ["O", 0.3676, 0.176, 0.64], ["Sc", 0.0971, 0.8499, 0.8166], ["La", 0.8763, 0.8417, 0.6739], ["O", 0.6755, 0.5428, 0.8535], ["N", 0.3177, 0.8039, 0.9114], ["O", 0.484, 0.9444, 0.798], ["N", 0.5857, 0.4531, 0.7438], ["O", 0.7822, 0.7911, 0.7214], ["La", 0.1061, 0.7546, 0.7358], ["O", 0.4344, 0.479, 0.8055], ["O", 0.8133, 0.6664, 0.9609], ["N", 0.9775, 0.9883, 0.9587], ["O", 0.3777, 0.5566, 0.8733], ["Sc", 0.0322, 0.2549, 0.881], ["N", 0.8235, 0.7848, 0.902], ["La", 0.9228, 0.4443, 0.8304], ["O", 0.3558, 0.8354, 0.7446], ["Sc", 0.5846, 0.8959, 0.8284], ["O", 0.5009, 0.4923, 0.9587], ["O", 0.172, 0.341, 0.6393], ["O", 0.6855, 0.336, 0.6429], ["Sc", 0.3213, 0.9843, 0.931], ["Sc", 0.3246, 0.7454, 0.7871], ["O", 0.0798, 0.4451, 0.9111], ["O", 0.4381, 0.1526, 0.8993], ["Sc", 0.2593, 0.141, 0.877], ["Sc", 0.1528, 0.1443, 0.9404], ["Sc", 0.0133, 0.8347, 0.8799], ["O", 0.9972, 0.5118, 0.9621], ["O", 0.3124, 0.6511, 0.9601], ["Sc", 0.1274, 0.6453, 0.9302], ["Sc", 0.356, 0.675, 0.725], ["O", 0.1431, 0.3122, 0.9603], ["N", 0.3326, 0.6615, 0.6442], ["N", 0.2418, 0.5392, 0.7583], ["O", 0.6995, 0.5591, 0.6801], ["O", 0.9853, 0.663, 0.9053], ["O", 0.6801, 0.8243, 0.6423], ["O", 0.3322, 0.2702, 0.8434], ["O", 0.538, 0.1543, 0.7501], ["Sc", 0.3293, 0.483, 0.6658], ["O", 0.0097, 0.5441, 0.6432], ["Sc", 0.588, 0.6312, 0.8775], ["Sc", 0.2978, 0.4747, 0.8357], ["O", 0.293, 0.2536, 0.7507], ["Sc", 0.3667, 0.0174, 0.6611], ["La", 0.3092, 0.4753, 0.9243], ["O", 0.3648, 0.8625, 0.6878], ["Sc", 0.0646, 0.4333, 0.733], ["N", 0.749, 0.345, 0.8625], ["La", 0.8648, 0.4952, 0.6836], ["Sc", 0.0109, 0.2062, 0.661], ["Sc", 0.3962, 0.4672, 0.7652], ["La", 0.5469, 0.3522, 0.8259], ["O", 0.7484, 0.5752, 0.7951], ["O", 0.9994, 0.2298, 0.7435], ["O", 0.5215, 0.0035, 0.6399], ["Sc", 0.9738, 0.8245, 0.9394], ["O", 0.1751, 0.9653, 0.8504], ["Sc", 0.6645, 0.6816, 0.9372], ["N", 0.7094, 0.3285, 0.9235], ["O", 0.1513, 0.8207, 0.9582], ["Sc", 0.7764, 0.5011, 0.8943], ["Sc", 0.516, 0.3444, 0.6633], ["La", 0.7349, 0.8367, 0.7658], ["Sc", 0.512, 0.0085, 0.7192], ["O", 0.5803, 0.9711, 0.8662], ["O", 0.6778, 0.7896, 0.8453], ["Sc", 0.1864, 0.6989, 0.6644], ["O", 0.1497, 0.7518, 0.7879], ["N", 0.3418, 0.164, 0.9561], ["Sc", 0.6027, 0.5961, 0.713], ["O", 0.1429, 0.9735, 0.9112], ["O", 0.1961, 0.8583, 0.6407], ["O", 0.4856, 0.9933, 0.9588], ["O", 0.1548, 0.6117, 0.7064], ["O", 0.5214, 0.6704, 0.7494], ["La", 0.0005, 0.1185, 0.8178], ["Sc", 0.6861, 0.1644, 0.6646], ["Sc", 0.7776, 0.9408, 0.8853], ["O", 0.0012, 0.0307, 0.6416], ["O", 0.8578, 0.2718, 0.694], ["O", 0.9621, 0.7007, 0.8426], ["Sc", 0.4593, 0.2614, 0.7283]]}, "definitions": "The barrier for holes is the channel's valence edge less the insulator's, and that for electrons is the insulator's conduction edge less the channel's. By our own rule, the glass's valence edge passes over one filled level for every 20 anions, which in oxides usually puts it 0.2 to 0.7 eV under the highest, and with nitrogen can put it further. Its conduction edge passes over up to as many empty levels that are spread over fewer than ten atoms.", "run_times": ["r²SCAN and HSE06 on the channel's crystal (4 atoms): 11 s on 16 vCPUs (Intel Xeon).", "melt, quench and vibrations of the glass with PET-MAD, 6 runs (104 atoms): 1,725 to 2,470 s each on 4 vCPUs (AMD EPYC).", "r²SCAN relaxation of the glass in the DFT code, 6 runs (104 atoms): 177 to 760 s each on 16 vCPUs (Intel Xeon).", "levels of the glass in the DFT code, once with HSE06 and twice with dielectric-dependent PBE0, 6 runs (104 atoms): 423 to 612 s each on 16 vCPUs (Intel Xeon).", "melt and quench of the insulator on the channel with PET-MAD, 10 runs (285 atoms): 744 to 4,733 s each on 16 vCPUs (AMD EPYC, Intel Xeon).", "r²SCAN relaxation of the stack in the DFT code, 10 runs (375 atoms): 665 to 1,162 s each on 16 vCPUs (Intel Xeon)."]}